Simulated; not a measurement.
{"formula": "Ba2InIrO6", "space_group": "Fm-3m", "property": "magnetic ground state among collinear orders", "method": {"name": "r²SCAN", "program": "dft", "known_error": "On oxides and halides that come out as metals without a U in our tests, it told rightly whether a magnet has a net moment or is an antiferromagnet in 25 of 44, and gave moments to 32 of 38 that have no magnetic order. Its competing phases and elements may have used any of our builds. Put on one zero, their energies agreed within 0.13 meV per atom in nine of ten, but about one magnetic run in fifty ended in another state."}, "notes": ["The moments are spins alone, and a site's is that within a sphere whose radius is about 0.4 of its atom's shortest bond. That holds only a third to three quarters of a 4d or 5d ion's spin.", "The values with spin–orbit coupling rest on a further run, with no atom moved and the spins started along c. All the others leave it out.", "Without a U, r²SCAN can turn an insulating oxide or halide with moments into a metal.", "The magnetic orders were compared without spin–orbit coupling, which is strong on Ir, and can change which is lowest.", "r²SCAN can give a metal moments that are too large, or that the real one lacks, and can choose the wrong order."], "caution": "Some of these results are doubtful; see the notes after them.", "structure": {"cell": {"a": 8.226}, "sites": [["Ba", "8c", 0.25, 0.25, 0.25], ["In", "4a", 0, 0, 0], ["Ir", "4b", 0.5, 0.5, 0.5], ["O", "24e", 0.2601, 0, 0]], "relaxed_in": "r²SCAN", "starting_structure": "a calculated one from the Alexandria database"}, "values": {"magnetic_order": "ferromagnetic", "kind_of_order_is_decided_in_this_method": false, "net_moment_μB_per_formula_unit": 2.0, "magnetisation_T": 0.17, "site_moments_μB": {"Ir": 0.82, "O": 0.13}, "spin_polarisation_at_fermi_level_percent": -100, "whole_band_gap_of_the_insulating_spin_eV": 1.26, "with_spin_orbit": {"sizes_of_spin_moments_μB": {"Ir": 0.7}, "net_spin_moment_μB_per_formula_unit": 1.67}, "without_it_on_the_same_k_points": {"sizes_of_spin_moments_μB": {"Ir": 0.82}, "net_spin_moment_μB_per_formula_unit": 2.0}, "list_of_orders": [{"order": "parallel spins", "energy_meV_per_magnetic_atom": 0}, {"order": "spins opposed in 1/4 of the Ir–Ir pairs at 5.82 Å", "energy_meV_per_magnetic_atom": 4.4}, {"order": "spins opposed in half of the Ir–Ir pairs at 5.82 Å", "energy_meV_per_magnetic_atom": 15.2}, {"order": "spins opposed in 2/3 of the Ir–Ir pairs at 5.82 Å", "energy_meV_per_magnetic_atom": 51}]}, "ground_state": {"method": "r²SCAN", "program": "dft", "energy_above_hull_meV_per_atom": 0}, "notes_on_the_results": {"notes": ["By their coarse meshes of k-points, the list's energies can be several meV off.", "The polarisation is averaged over about 0.1 eV, and is negative since it favours the minority spin.", "Learned potentials relaxed some other structures of this formula and put them higher, and DFT didn't calculate them, so one may still be lower.", "The magnetic order is undecided, since the lowest states are too close to rank with confidence. The values are for one of them.", "This is the lowest state found from nine collinear starts. The list's distances and energies, per Ir, are from rougher runs with fewer k-points, on the structure relaxed from parallel spins. The list leaves out the state without moments, which lies at +284.", "The Ir ions lie on a symmetry axis and, by a rough count from the net moment, may have their d level partly filled. Uniform strains that split it led to no clearly lower state, but no run started from a Jahn–Teller distortion that alternates from ion to ion. So r²SCAN could have missed a gap that needs such a distortion, or an order of the orbitals or charges.", "It is a half-metal, with its gap in the majority spin.", "Spin–orbit coupling takes the ground state's density of states at the Fermi level from 0.41 to 0.22 per eV per atom.", "By the formula's charges, its Ir has four 5d electrons, and in an octahedron spin–orbit coupling usually leaves such an ion with no moment (J = 0). So the real crystal may well have no moments on Ir, and no order of them. In our tests K₂OsBr₆ and Ba₂YIrO₆ kept their moments even with the coupling, though both are really non-magnetic (Warzanowski et al., doi:10.1103/PhysRevB.108.125120, 2023; and Hammerath et al., arXiv:1707.06027, 2017)."]}}